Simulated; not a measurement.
{"formula": "KTl2VS4", "space_group": "Pmn2_1", "property": "Bader charges", "method": {"name": "r²SCAN+rVV10, with Bader's analysis of the density", "program": "our DFT code", "known_error": "In our tests on over 100 crystals, our DFT code's and VASP's mean charges of an element differed by 0.01 e in the median, and by about 0.3 e at most, in perchlorates, where our DFT code's match a calculation with all the electrons."}, "notes": ["Sites are numbered by element in the order of the structure's list, and are given only where an element's atoms differ by 0.05 e or more.", "A Bader charge is not an oxidation state: in a salt it's usually smaller, and in an alloy it also counts how the atoms share the space.", "Our own script averages the atoms' charges, and gives any maximum of the density on a bond between two like atoms of a non-metal or metalloid to those atoms.", "The values leave out spin–orbit coupling.", "The remaining notes are on the crystal's structure and ground state.", "The gap in r²SCAN+rVV10 is typically 20 to 30% too narrow, by our tests."], "structure": {"cell": {"a": 8.516, "b": 9.145, "c": 6.136}, "sites": [["K", "2a", 0, 0.1008, 0], ["Tl", "4b", 0.1983, 0.3428, 0.4775], ["V", "2a", 0, 0.7873, 0.5868], ["S", "2a", 0, 0.0129, 0.499], ["S", "2a", 0, 0.7719, 0.9391], ["S", "4b", 0.2144, 0.6775, 0.4878]], "relaxed_in": "r²SCAN+rVV10", "starting_structure": "a calculated one from the Alexandria database"}, "values": {"mean_charges_e": {"K": 0.83, "Tl": 0.61, "V": 1.62, "S": -0.92}, "charges_of_unlike_sites_e": {"S1": -0.95, "S2": -0.86, "S3": -0.93}, "mean_basin_volumes_Å3": {"K": 22.4, "Tl": 32.0, "V": 10.0, "S": 34.8}}, "ground_state": {"method": "r²SCAN+rVV10", "program": "our DFT code", "energy_above_hull_meV_per_atom": 79, "magnetic_order": "none"}, "run_times": {"this_property": ["Our DFT code, r²SCAN+rVV10 single point with Bader charges (16 atoms, 72 k-points): 1.9 min on 4 vCPUs (Intel Xeon)."]}}